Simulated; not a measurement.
{"formula": "Tl3VF6", "space_group": "R-3m", "property": "lattice thermal conductivity", "of": {"temperature_K": 600}, "method": {"name": "the phonons' Boltzmann equation by relaxation times, with three-phonon and isotope scattering but none by spins, and wave-like tunnelling between branches, on forces from r²SCAN+U", "program": "The DFT code and phono3py 4.13, with our own scripts for the force constants", "known_error": "In our tests near 300 K, some in PBEsol, crystals that were too anharmonic for this method or had imaginary modes came out at 0.3 to 4 times the measured value."}, "notes": ["The crystal is taken as perfectly ordered, and any mixing of its elements on one kind of site, as in a solid solution, would usually lower the conductivity, and greatly if their masses differ widely.", "The forces are those of the ferromagnetic state that was calculated, at 0 K. Heat that the spins carry is left out, and so is their scattering of phonons. That scattering would lower the lattice's part, above all where the spins are disordered. In our test at 300 K, MnF₂, MnO and MnTe, and NiO and Fe₂O₃ with a U, came out at 0.7 to 1.4 times their measured conductivities, but Cr₂O₃ at 3.4 times.", "An element's sites are numbered in the order in which the structure lists them.", "Wavevectors q are in the reciprocal axes of the conventional cell.", "The vibrations are calculated without spin–orbit coupling, which can shift them with such heavy atoms.", "The remaining notes are on the crystal's structure and ground state.", "In our tests on five chlorides and bromides, the gap in r²SCAN with a U was up to 1.5 eV too narrow. We have tested no fluoride, whose gap may be several eV too narrow.", "r²SCAN+U can choose the wrong magnetic order, or give one to a crystal that really has none.", "With a U, an order of the d orbitals can distort a crystal far more than it really does."], "caution": "Some of these results are doubtful; see the notes after them.", "structure": {"cell": {"a": 6.021, "c": 18.476}, "sites": [["Tl", "3a", 0, 0, 0], ["Tl", "6c", 0, 0, 0.2198], ["V", "3b", 0, 0, 0.5], ["F", "18h", 0.1562, 0.8438, 0.5578]], "relaxed_in": "r²SCAN+U (U = 1 eV on V)", "starting_structure": "a calculated one from the Materials Cloud three-dimensional crystals database, as copied in the data set Massive Atomic Diversity"}, "values": {"conductivity_W_per_m_K": null}, "ground_state": {"method": "r²SCAN+U", "program": "dft", "energy_above_hull_meV_per_atom": 3, "magnetic_order": "ferromagnetic", "kind_of_order_is_decided_in_this_method": false}, "notes_on_the_results": {"notes": ["The conductivity isn't settled, since the fitted force constants give imaginary phonons, among them one of 7i cm⁻¹ at q = (0, 1/2, 1) (in the Brillouin zone of R-3m), with 71% of its kinetic energy on Tl (37% on Tl2 and 34% on Tl1), 19% on F and 10% on V, which may be the fit's error or a real instability.", "With the imaginary modes simply left out, phono3py gives 0.48 W/(m K) at 600 K, as a mean over directions, with principal values from 0.39 to 0.53. That is by relaxation times and tunnelling, and without four-phonon scattering. It may be far off, and counts as no value. In our test in DFT, five real crystals with modes of up to 110i cm⁻¹ came out at 0.3 to 1.9 times their measured conductivities.", "Its harmonic spectrum, by frozen waves, leaves it unsettled whether any mode is imaginary. The lowest came out at 5i cm⁻¹ at q = (0, 1/2, 1).", "The remaining notes are on the crystal's structure and ground state.", "The crystal's relaxation moved far from the starting structure.", "The crystal's relaxation began in space group Fm-3m with 10 atoms in the primitive cell, and didn't keep that symmetry.", "The magnetic order is undecided, since the lowest states are too close to rank with confidence."]}, "run_times": {"this_property": ["Drawing of randomly displaced supercells: 2 s on 4 vCPUs (Intel Xeon).", "r²SCAN+U single point, 100 runs (spin-polarised): from 18 s (30 atoms, 9 k-points) to 3.2 min (50 atoms, 12 k-points) on 16 vCPUs, summing to 1.9 h.", "PBEsol+U single point, 4 runs (10 atoms, spin-polarised): from 6 s (25 k-points, light settings) to 9 s (4×4×4 k-mesh) on 4 vCPUs (AMD EPYC), summing to 28 s.", "PBEsol+U search for the lowest filling of the orbitals, 2 runs (10 atoms, 16 k-points, spin-polarised, light settings): 4 to 64 s each on 4 vCPUs (AMD EPYC).", "PBEsol+U relaxation (10 atoms, 4×4×4 k-mesh, spin-polarised, 6 steps): 12 s on 4 vCPUs (AMD EPYC).", "PBEsol+U relaxation (10 atoms, 200 k-points, spin-polarised, 2 steps): 6 s on 16 vCPUs (AMD EPYC).", "PBEsol+U single point with band energies, 3 runs (10 atoms, 200 k-points, spin-polarised): from 15 s (bands at 15 k-points) to 18 s (bands at 38 k-points) on 4 vCPUs (AMD EPYC), summing to 50 s.", "PBEsol+U DFPT permittivity and Born charges with their ground state (10 atoms, 108 k-points, further k-points of its own for the field's response, spin-polarised): 50 s on 16 vCPUs (AMD EPYC).", "phono3py, harmonic phonons, after a fit of force constants to given forces (10 atoms, 1,089 q-points): 20 s on 16 vCPUs (AMD EPYC).", "phono3py, phonon Boltzmann transport by relaxation times with three-phonon scattering, after a fit of force constants to given forces (10 atoms, 1,089 q-points): 1.7 min on 16 vCPUs (AMD EPYC).", "Together these used 32 vCPU-hours."]}}